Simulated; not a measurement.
{"formula": "Ti5Mn4Au", "space_group": "P4/mmm", "property": "orbital make-up of the electronic states", "method": {"name": "r²SCAN, with Löwdin's projections of the states", "program": "our DFT code", "known_error": "In our tests on 61 crystals, our DFT code and VASP agreed within 0.05 eV on a centre and 1 point on a share nine times in ten, but another choice of orbitals often changes a share by 10 to 60% of itself, and typically moves a centre by 0.1 eV, or by 0.3 for an early metal's d and 0.7 for a metal's p."}, "notes": ["Our DFT code projects the states on free atoms' orbitals, made orthogonal by Löwdin's method, and our own script averages over energy, so counts and shares are approximate.", "A shell's centre is the mean energy of the middle 80% of its filled states, over all its element's atoms, and its marks are the means around their 10% and 90% points. Its count includes its share of the bonds, so a formally empty shell has one too.", "Energies are from the Fermi level, and states are counted down to −12 eV, or −17 for Ti 3d. A shell may have gaps between its marks, so its centre is a mean and needn't be a level. Weight in a distant band can pull a mark far out, and the centre too.", "Densities of states are of both spins, and are converged to about 5%, except beside narrow peaks and in dips. Those at the Fermi level are averaged over about 0.1 eV, so beside a steep edge they take in its tail.", "The rest of the states lies in shells that aren't named, such as most elements' outer s, or in no orbital, as between the atoms. Most metals' empty p shells aren't projected on, so their neighbours' counts and shares take in part of that weight.", "These states are calculated without spin–orbit coupling, which would split Au 5d.", "The remaining notes are on the crystal's structure and ground state.", "r²SCAN can give a metal moments that are too large, or that the real one lacks, and can choose the wrong order."], "caution": "The crystal's structure or ground state is in some doubt; see the notes after the results.", "structure": {"cell": {"a": 3.022, "c": 15.593}, "sites": [["Ti", "1a", 0, 0, 0], ["Ti", "2g", 0, 0, 0.1983], ["Ti", "2g", 0, 0, 0.3803], ["Mn", "2h", 0.5, 0.5, 0.0966], ["Mn", "2h", 0.5, 0.5, 0.2939], ["Au", "1d", 0.5, 0.5, 0.5]], "relaxed_in": "r²SCAN", "starting_structure": "a calculated one from the Alexandria database"}, "values": {"filled_shells": {"Ti 3d": {"electrons_per_atom": 2.9, "centre_eV": -1.83, "lower_mark_eV": -3.8, "upper_mark_eV": -0.4}, "Mn 3d": {"electrons_per_atom": 6.0, "centre_eV": -1.78, "lower_mark_eV": -3.1, "upper_mark_eV": -0.6}, "Au 5d": {"electrons_per_atom": 9.6, "centre_eV": -5.51, "lower_mark_eV": -6.5, "upper_mark_eV": -3.7}}, "states_at_the_fermi_level_per_eV_per_atom": 0.69, "mean_states_per_eV_per_atom_in_ranges_from_the_fermi_level": {"−1.5 to 0 eV": 1.2, "−0.3 to 0 eV": 0.87, "0 to 0.3 eV": 0.68, "0 to 1.5 eV": 0.85}, "shares_at_the_fermi_level_percent": {"Ti 3d": 42, "Mn 3d": 38, "Au 5d": 2, "the rest": 18}, "states_at_the_fermi_level_per_eV_per_atom_of_its_element": {"Ti 3d": 0.58, "Mn 3d": 0.65, "Au 5d": 0.16}}, "ground_state": {"method": "r²SCAN", "program": "our DFT code", "energy_above_hull_meV_per_atom": 40, "magnetic_order": "ferrimagnetic", "kind_of_order_is_decided_in_this_method": false}, "notes_on_the_results": {"notes": ["Within 1.5 eV of the Fermi level the density of states, per eV and atom and averaged over about 0.1 eV, is highest (1.77) at −1.45 eV. Within 1.5 eV of the Fermi level it is lowest (0.66) at +0.10 eV.", "The remaining notes are on the crystal's structure and ground state.", "The magnetic order is undecided, since the lowest states are too close to rank with confidence."]}, "run_times": {"this_property": ["Our DFT code, r²SCAN single point with density of states (10 atoms, 432 k-points, 2,420-point k-mesh for the density of states, spin-polarised): 56 s on 16 vCPUs (AMD EPYC)."]}}